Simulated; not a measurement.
{"formula": "VRu", "space_group": "Pm-3m", "property": "plasma frequency and Fermi velocity", "method": {"name": "r²SCAN", "program": "The DFT code and BoltzTraP2 26.3.1", "known_error": "In our tests on 28 metals, its plasma frequencies missed the measured ones by 13% in the median and were mostly too high, most of all in the magnets Fe and FeSn, at 1.7 and 2.6 times the measured."}, "notes": ["BoltzTraP2 interpolated the bands from 280 irreducible k-points. The sums over the Fermi surface are at 300 K, without spin–orbit coupling. The plasma frequency is Drude's, unscreened. All electrons are taken to have one mean free path λ, which isn't calculated. Correlations that make electrons heavier are left out.", "These are the figures of the magnetic order that is given, and can change much with that order.", "The remaining notes are on the crystal's structure and ground state.", "A real form can lie above another if it is made at high pressure or temperature. DFT can also misrank two forms, as r²SCAN puts rutile above anatase, and hcp Co above bcc.", "r²SCAN can give a metal moments that are too large, or that the real one lacks, and can choose the wrong order."], "structure": {"cell": {"a": 2.997}, "sites": [["V", "1a", 0, 0, 0], ["Ru", "1b", 0.5, 0.5, 0.5]], "relaxed_in": "r²SCAN", "starting_structure": "a calculated one from the Materials Project"}, "values": {"plasma_frequency_eV": 6.62, "rms_fermi_velocity_1e5_m_per_s": 4.83, "resistivity_times_mean_free_path_1e-16_ohm_m2": 5.81, "spin_polarisation_of_current_percent": 49}, "ground_state": {"method": "r²SCAN", "program": "dft", "energy_above_hull_meV_per_atom": 16, "magnetic_order": "ferromagnetic"}, "notes_on_the_results": {"notes": ["The mean plasma frequency is 5.72 eV for the majority spin and 3.34 eV for the minority spin, which add in squares. In these sums the two spins have 0.82 and 0.15 states per eV and atom, with root-mean-square velocities of 4.52 and 6.29 × 10⁵ m/s. With one relaxation time, the current's spin polarisation is 49%, in favour of the majority spin.", "The remaining notes are on the crystal's structure and ground state.", "Another structure of this formula, one from OQMD in space group Pmma, lies 6 meV per atom below the crystal."]}, "run_times": {"this_property": ["r²SCAN single point with band energies, 3 runs (2 atoms, 8,788 k-points, spin-polarised): from 18 s (bands at 320 k-points) to 26 s (bands at 280 k-points) on 4 vCPUs, summing to 63 s.", "BoltzTraP2, band interpolation and Boltzmann transport, 2 runs (2 atoms, 11 bands): 18 s (280 irreducible k-points) and 21 s (110 irreducible k-points) on 4 vCPUs (Intel Xeon).", "Together these used 6.8 vCPU-minutes."]}}